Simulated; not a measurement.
{"step": "Mo(PhMe)* → Mo* + PhMe*", "abbreviations": {"PhMe": "toluene, C7H8"}, "face": "Mo(110)", "about": "Part of a network of reactions for the thermal atomic layer deposition of Mo on itself. The slab was cut from the crystal at rev-vdW-DF2's lattice (a = 3.149 Å), and is 6.7 Å thick, with its lowest 50% of atoms held. In rev-vdW-DF2's tests of this slab with Cl, CO and an adatom, a finer k-mesh than the energies' moved an energy of adsorption by up to 0.03 eV (1.5%), a wider cell (where the site was the same) by 0.02 eV (0.8%), and more held layers by 0.02 eV (0.9%), where the percentages are of those energies' mean size. ", "method": "Plane-wave PAW DFT in our DFT code. rev-vdW-DF2 made the structures and vibrations, from starts that learned potentials proposed, and r²SCAN+rVV10, optB88-vdW and RPBE are single points on those structures. optB88-vdW is close kin to rev-vdW-DF2, so their agreement shows little, and RPBE has no dispersion, so it binds large fragments too weakly. A star marks what is adsorbed. Each fragment is alone in its cell on a clean face, where a film that grows is crowded and rough. Energies are electronic, with no zero-point energy unless they say so. The slab is Mo64, with its lowest 32 atoms held, in a cell of 1.12 nm² by 25 Å, with a dipole correction. Its k-mesh is 2×2 shifted for structures and 3×3 for energies, which are extrapolated from a Gaussian smearing of 0.2 eV. Each energy had a search for lower electronic states. rev-vdW-DF2's also tested for a magnet, and the other methods have spin only where it found one. Wavenumbers are with the slab held still, so by the reduced mass the stretch of a bond to one of its atoms is too low, by up to about half where that atom is much the lighter. Reactants and products are each at their lowest found, and apart, from runs that aren't among those timed here. Atoms count as bonded within 1.22 times the sum of their covalent radii plus 0.1 Å, and hollows of different stacking aren't told apart.", "search": "The learned potential PET-MAD began 32 scans, and refined the lowest, which it also tried at 24 other places. Another learned potential climbed from 32 copies of the lowest tops. DFT tried 4 of the lowest paths, and a lower one may exist. Moves between sites and conformers are taken to be faster than the step. One calculator jumped between all these structures, which is the likely cause of any warning on its trajectory's energy.", "known_errors": ["Against 15 barriers of small molecules on Ru, Rh, Ir and NiAl, derived from measurements (three are those of functionals that match molecular beams, one of them RPBE), the mean absolute error was 0.41 eV (46% of the mean size) in rev-vdW-DF2, 0.50 (55%) in r²SCAN+rVV10, 0.35 (39%) in optB88-vdW and 0.16 (18%) in RPBE. On average rev-vdW-DF2 put the 7 from the gas 0.56 eV (77%) too low, the 5 splittings on the surface 0.29 eV (31%) too low and the 3 recombinations 0.28 eV (22%) too high. In rev-vdW-DF2, 29 differences between them of over 0.2 eV (0.87 on average) were 58% off, and 86% had the right sign. So rev-vdW-DF2 missed our pass mark (0.2 eV and 25%, with differences under 50% off and 85% right in sign). RPBE met it. Trends between faces are barely tested. No measured case had a halogen, a precursor or a large ligand, or was on Mo or a silicide.", "In all 26 whole reactions that were checked against tabulated enthalpies (of metal halides, carbonyls and RuO₄), all four methods put the way from the gaseous precursor to the film too far uphill, by a mean 1.6 to 1.9 eV a molecule (47% to 57% of the mean size). Their spread doesn't show this error, and how it's shared among the steps is unknown.", "A random 162 steps were searched again on PET-MAD alone, about three times as hard and from another seed. In rev-vdW-DF2 its top was over 0.1 eV lower (about 14% of a typical barrier) in 24, and that much higher in 11. Only 10 of the lower ones were converged saddles that lead to the products, and those were at most 0.5 eV lower.", "As a test of the program alone, VASP made r²SCAN+rVV10 single points on the same structures for 1099 steps of smaller fragments without spin. Its barriers differed from our DFT code's by a mean 0.004 eV (0.6% of their mean size), and by at most 0.03."], "outcome": "The top is a saddle that was converged on DFT's forces, with a negative curvature along its mode. DFT relaxations from its two sides gave the structures before and after it. Those could stop at 0.05 eV/Å, so either may be a shelf and no true minimum.", "top_above_the_reactants_eV": {"rev-vdW-DF2": 0.41, "r²SCAN+rVV10": 0.48, "optB88-vdW": 0.32, "RPBE": 0.31, "range": "0.17 eV, 45% of their mean size (0.16 eV without RPBE)"}, "reaction_energy_eV": {"rev-vdW-DF2": -0.02, "r²SCAN+rVV10": 0.0, "optB88-vdW": -0.08, "RPBE": -0.22, "range": "0.22 eV, of values near zero (0.08 eV without RPBE)", "signs": "too near zero to tell"}, "rates": {"about": "By transition-state theory, at kT/h over the highest in free energy of the top and the two sides, with no tunnelling, diffusion or count of equivalent paths. Where two fragments meet, a constant is per site, and is to be multiplied by both coverages. The adsorbate's atoms vibrate harmonically on a rigid slab, with imaginary modes and those under 50 cm⁻¹ raised to that, which understates the entropy of what is loosely bound.", "°C": [200, 300, 400], "forward": {"rev-vdW-DF2_zero_point_change_to_the_top_eV": 0.0, "rev-vdW-DF2_prefactor_over_the_top_at_300_°C_per_s": "9.9e+12", "log10_rate_constant_per_s": {"rev-vdW-DF2": [8.7, 9.5, 10.0], "r²SCAN+rVV10": [7.9, 8.8, 9.5], "optB88-vdW": [9.5, 10.2, 10.6], "RPBE": [9.7, 10.3, 10.7], "range": [1.8, 1.5, 1.2], "range_without_RPBE": [1.6, 1.4, 1.1]}}, "backward": {"rev-vdW-DF2_zero_point_change_to_the_top_eV": -0.03, "rev-vdW-DF2_prefactor_over_the_top_at_300_°C_per_s": "3.2e+12", "log10_rate_constant_per_s": {"rev-vdW-DF2": [8.3, 9.1, 9.6], "r²SCAN+rVV10": [7.7, 8.6, 9.2], "optB88-vdW": [8.5, 9.3, 9.8], "RPBE": [7.2, 8.1, 8.8], "range": [1.3, 1.2, 1.0], "range_without_RPBE": [0.8, 0.7, 0.6]}}}, "in_rev-vdW-DF2": {"apart": {"Mo(PhMe)*": "Mo to 4 Mo; C to 1 Mo (×4); C to 2 Mo (×2)", "Mo*": "Mo to 4 Mo", "PhMe*": "C to 1 Mo (×3); C to 2 Mo (×2); C to 3 Mo"}, "along_the_path": {"before": {"eV_against_the_top_on_the_structures_mesh": -0.42, "parting_Mo1–C7_Å": 2.49, "bonded": "Mo to 4 Mo; C to 1 Mo (×4); C to 2 Mo; C to 3 Mo"}, "top": {"eV_against_the_top_on_the_structures_mesh": 0.0, "parting_Mo1–C7_Å": 3.28, "bonded": "Mo to 4 Mo; C to 1 Mo (×4); C to 2 Mo (×2)"}, "after": {"eV_against_the_top_on_the_structures_mesh": -0.37, "parting_Mo1–C7_Å": 3.96, "bonded": "Mo to 4 Mo; C to 1 Mo (×3); C to 3 Mo; C to 2 Mo (×2)"}}, "at_the_top": {"bonds_to_the_slab_Å": {"Mo1–Mo(s)": [2.38, 2.39, 2.77, 2.83], "C6–Mo(s)": [2.37], "C7–Mo(s)": [2.32], "C9–Mo(s)": [2.37, 2.58], "C11–Mo(s)": [2.37, 2.54], "C13–Mo(s)": [2.23], "C15–Mo(s)": [2.42]}, "own_bonds_Å": {"C2–C6": 1.51, "C6–C7": 1.46, "C7–C9": 1.46, "C9–C11": 1.49, "C11–C13": 1.46, "C6–C15": 1.43, "C13–C15": 1.46}, "bader_charge_e": -1.14, "bader_charges_e": {"Mo1": -0.12, "C2": 0.01, "C6": -0.13, "C7": -0.18, "C9": -0.22, "C11": -0.23, "C13": -0.2, "C15": -0.17}, "work_function_eV": {"clean": 4.84, "with_it": 3.83}, "d_band_centre_of_the_bonded_atoms_when_clean_eV": -0.21, "largest_move_of_a_slab_atom_Å": 0.25, "wavenumbers_cm-1": "62i 50 88 134 136 150 235 241 258 283 289 337 399 413 471 505 539 674 684 737 777 810 835 879 904 947 988 997 1069 1100 1129 1226 1268 1307 1324 1343 1351 1377 1399 1445 2763 2890 2895 2976 2980 3018 3030 3044", "structure_Å": "Mo1 0.00 0.00 1.83; C2 -1.05 4.30 2.92; H3 -0.11 3.90 2.47; H4 -1.04 5.39 2.81; H5 -0.98 4.06 4.00; C6 -2.29 3.68 2.34; C7 -2.36 2.21 2.34; H8 -1.64 1.73 3.02; C9 -3.64 1.55 2.17; H10 -3.74 0.57 2.66; C11 -4.89 2.36 2.13; H12 -5.76 1.87 2.58; C13 -4.81 3.80 2.29; H14 -5.61 4.31 2.85; C15 -3.50 4.43 2.27; H16 -3.45 5.49 2.58; Mo(s) -0.98 -1.24 0.05; Mo(s) -1.94 1.33 0.24; Mo(s) 1.77 -1.26 0.10; Mo(s) 0.85 1.33 0.03; Mo(s) -2.71 3.96 0.02; Mo(s) -4.59 1.36 0.00; Mo(s) -5.52 3.85 0.18"}}, "notes_on_the_results": {"doubts": ["Mo(PhMe)* has a ring that lies on the slab, and holds its Mo by only one carbon, so it's well on the way to splitting."]}, "run_times": ["a search for a fragment's poses with the learned potential PET-MAD (80 atoms): 524 s on 16 vCPUs (AMD EPYC).", "a search for a step's saddles with the learned potential PET-MAD (80 atoms): 451 s on 16 vCPUs (AMD EPYC).", "rev-vdW-DF2 search for a saddle and its ends in our DFT code, with the learned potential PET-MAD choosing the steps, 2 runs (80 atoms): 758 to 1,414 s each on 16 vCPUs (AMD EPYC).", "rev-vdW-DF2 relaxation of a slab in our DFT code (64 atoms): 29 s on 16 vCPUs (AMD EPYC).", "rev-vdW-DF2 single point on a slab in our DFT code, with a search for lower electronic states, 3 runs (64 to 80 atoms): 20 to 516 s each on 16 vCPUs (AMD EPYC).", "r²SCAN+rVV10 single point on a slab in our DFT code, with a search for lower electronic states, 2 runs (64 to 80 atoms): 166 to 246 s each on 16 vCPUs (AMD EPYC).", "optB88-vdW single point on a slab in our DFT code, with a search for lower electronic states, 2 runs (64 to 80 atoms): 41 to 74 s each on 16 vCPUs (AMD EPYC).", "RPBE single point on a slab in our DFT code, with a search for lower electronic states, 2 runs (64 to 80 atoms): 45 to 76 s each on 16 vCPUs (AMD EPYC).", "searches for saddles and their ends with a learned potential, and not DFT (80 atoms): 20 s on one shared H100.", "rev-vdW-DF2 force constants of an adsorbate by finite differences in our DFT code, 3 runs (80 atoms): 657 to 889 s each on 16 vCPUs (AMD EPYC)."]}